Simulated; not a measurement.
{"material": "amorphous Al₀.₆Zr₀.₄O₁.₇ on Ge", "family": "amorphous insulators on silicon, germanium and other cubic channels", "design": {"channel": "Ge", "host": "Al", "guest": "Zr", "share": 0.4, "nitrogen": 0}, "what": "one cell of amorphous Al₀.₆Zr₀.₄O₁.₇", "formula": "Al24Zr16O68", "method": "Quenched from the melt with the learned potential PET-MAD, which also gave the vibrations, and relaxed with its cell in r²SCAN (our DFT code). The gap with vibrations is from one snapshot, so its difference from the gap at rest is noisy. A gap is at Γ. It passes over one filled level for every 20 anions, and up to as many empty ones that are spread over fewer than ten atoms. The optical permittivity is from r²SCAN in VASP.", "check_against_measurements": {"summary": "This method failed its check, against internal photoemission from one group on 12 channels and photoemission from seven groups on silicon. Between channels, a change in the insulator's conduction edge over the channel's valence edge was 0.68 eV off (root mean square), where 0.5 was allowed and predicting no change gives 0.70. A change of insulator was 0.69 eV off for electrons, against 0.64, and 0.87 for holes, against 0.92. Without silica, both were about twice as far off as predicting no change. Against internal photoemission, the conduction edges of insulators other than silica lay 0.5 eV too low on silicon, on average, and 0.5 eV too high on germanium. Barriers for holes were 0.7 eV too high on average, and Al₂O₃'s and HfO₂'s on silicon 0.9 to 2.3 eV too high. Nine of the alloy channels weren't compared, SiGe among them. The channel's gap, which the barrier for electrons subtracts, is unchecked, as are the density, the permittivity and the bonds.", "properties": {}}, "caveats": ["By our own rule, a cell is partly crystallised if its cations' strongest Bragg peak is over half a perfect crystal's. Glassy ones have 0.15 to 0.4 of it, and some lie between.", "The hybrid's gaps of these glasses can miss those of real films by about 2 eV either way. Silica's is 9.9 eV against a measured 8.9 (Afanas'ev and Stesmans, 2000)."], "quench_ps": 13.8, "partly_crystallised": false, "density_g_cm3": 4.076, "optical_permittivity_zz": 3.464, "gap_ev": {"r2scan": 4.524, "hse06": 5.57, "dielectric_dependent_pbe0": 6.715, "dielectric_dependent_pbe0_with_vibrations": 6.512}, "cations": {"Al": {"anions_around": 4.625, "median_bond_angstrom": 1.817}, "Zr": {"anions_around": 6.375, "median_bond_angstrom": 2.123}}, "largest_force_left_ev_angstrom": 0.049, "structure_from_learned_potential": {"lattice_angstrom": [[10.943, 0.0, 0.0], [0.0, 10.943, 0.0], [0.0, 0.0, 10.943]], "sites_fractional": [["Zr", 0.5697, 0.1622, 0.1582], ["Al", 0.8784, 0.0209, 0.7477], ["Zr", 0.1276, 0.8988, 0.3786], ["O", 0.7922, 0.8946, 0.7022], ["Al", 0.6347, 0.0413, 0.4261], ["O", 0.5503, 0.7206, 0.4224], ["Al", 0.2586, 0.6071, 0.2547], ["Zr", 0.4845, 0.4661, 0.1788], ["O", 0.6306, 0.818, 0.878], ["O", 0.4215, 0.6417, 0.228], ["O", 0.1633, 0.7301, 0.6558], ["Zr", 0.8488, 0.6552, 0.9431], ["O", 0.5409, 0.2836, 0.7195], ["O", 0.5406, 0.4547, 0.4877], ["O", 0.6391, 0.577, 0.2839], ["O", 0.8193, 0.2663, 0.0187], ["Zr", 0.1282, 0.5957, 0.9955], ["O", 0.0285, 0.7407, 0.9585], ["Al", 0.6701, 0.8611, 0.0497], ["Zr", 0.3775, 0.4399, 0.5934], ["Al", 0.6382, 0.5814, 0.4495], ["Al", 0.3671, 0.9752, 0.3099], ["O", 0.0048, 0.4112, 0.7213], ["O", 0.3504, 0.1946, 0.8852], ["Zr", 0.5362, 0.6554, 0.8914], ["O", 0.1019, 0.2148, 0.802], ["O", 0.4383, 0.542, 0.7576], ["Al", 0.7628, 0.5073, 0.2057], ["Al", 0.7065, 0.3766, 0.9557], ["O", 0.1608, 0.6631, 0.3692], ["O", 0.5696, 0.7256, 0.0753], ["O", 0.1761, 0.2131, 0.2746], ["O", 0.7002, 0.0934, 0.787], ["O", 0.7639, 0.4089, 0.5719], ["O", 0.3015, 0.834, 0.4059], ["Zr", 0.8424, 0.9501, 0.2789], ["O", 0.3134, 0.454, 0.277], ["Al", 0.7464, 0.1335, 0.9472], ["O", 0.1184, 0.2192, 0.5398], ["Al", 0.127, 0.8843, 0.6942], ["Zr", 0.2032, 0.3504, 0.1583], ["O", 0.59, 0.8698, 0.6218], ["O", 0.6262, 0.1856, 0.5004], ["O", 0.4928, 0.0104, 0.8085], ["O", 0.8608, 0.4763, 0.3273], ["Zr", 0.346, 0.402, 0.8969], ["Al", 0.2096, 0.1119, 0.8657], ["O", 0.7483, 0.6617, 0.5388], ["O", 0.8709, 0.6489, 0.766], ["O", 0.8596, 0.6188, 0.1418], ["O", 0.8254, 0.835, 0.0046], ["Al", 0.3788, 0.9015, 0.828], ["O", 0.4233, 0.0994, 0.2152], ["O", 0.2367, 0.6964, 0.1165], ["O", 0.3724, 0.2832, 0.476], ["O", 0.7558, 0.9342, 0.453], ["O", 0.1898, 0.9661, 0.2235], ["O", 0.4456, 0.8644, 0.2116], ["O", 0.2638, 0.0468, 0.4246], ["O", 0.9621, 0.8044, 0.3165], ["O", 0.1811, 0.4063, 0.973], ["Al", 0.1058, 0.0948, 0.1546], ["O", 0.3366, 0.6245, 0.5583], ["O", 0.3846, 0.7991, 0.9479], ["Al", 0.0077, 0.0989, 0.5265], ["Al", 0.5657, 0.7433, 0.2531], ["Al", 0.2385, 0.2001, 0.4268], ["O", 0.6995, 0.8411, 0.2191], ["O", 0.5964, 0.2381, 0.958], ["O", 0.3789, 0.3326, 0.0852], ["O", 0.2387, 0.5899, 0.8526], ["O", 0.0096, 0.9282, 0.7892], ["O", 0.4923, 0.9711, 0.4263], ["Al", 0.3879, 0.7619, 0.1032], ["Zr", 0.9788, 0.3144, 0.9169], ["Al", 0.1594, 0.6136, 0.5267], ["Zr", 0.4372, 0.8148, 0.5246], ["O", 0.6653, 0.4258, 0.107], ["O", 0.9582, 0.0127, 0.1429], ["O", 0.9813, 0.0482, 0.3766], ["O", 0.3987, 0.7866, 0.7176], ["O", 0.6615, 0.0269, 0.0403], ["O", 0.2434, 0.9722, 0.7763], ["O", 0.6912, 0.0878, 0.28], ["O", 0.7904, 0.3384, 0.8145], ["O", 0.1075, 0.5195, 0.1861], ["Al", 0.7367, 0.8219, 0.5688], ["Al", 0.131, 0.3287, 0.6656], ["Al", 0.5294, 0.2976, 0.4335], ["Zr", 0.7202, 0.26, 0.6607], ["O", 0.2839, 0.3531, 0.7273], ["O", 0.1493, 0.036, 0.9965], ["O", 0.19, 0.4547, 0.5554], ["O", 0.0657, 0.2406, 0.0758], ["O", 0.6864, 0.5461, 0.9082], ["O", 0.5492, 0.3121, 0.2774], ["Al", 0.6379, 0.9357, 0.7631], ["Al", 0.3028, 0.6582, 0.7223], ["O", 0.4459, 0.5312, 0.0006], ["O", 0.8869, 0.1329, 0.6294], ["Al", 0.5035, 0.1716, 0.8314], ["Zr", 0.9914, 0.9265, 0.9775], ["Zr", 0.9765, 0.611, 0.3032], ["Zr", 0.8868, 0.5295, 0.6346], ["O", 0.9618, 0.4977, 0.9596], ["O", 0.9957, 0.5988, 0.504], ["O", 0.078, 0.9535, 0.5603], ["O", 0.8915, 0.0739, 0.9033]]}, "structure_after_r2scan": {"lattice_angstrom": [[11.161, -0.124, -0.161], [-0.124, 10.623, -0.001], [-0.161, -0.001, 10.982]], "sites_fractional": [["Zr", 0.5795, 0.1719, 0.1562], ["Al", 0.8752, 0.022, 0.7482], ["Zr", 0.1315, 0.8874, 0.3758], ["O", 0.7893, 0.89, 0.7012], ["Al", 0.6389, 0.0428, 0.4182], ["O", 0.549, 0.7246, 0.4202], ["Al", 0.2837, 0.6507, 0.2814], ["Zr", 0.4751, 0.4638, 0.1858], ["O", 0.6326, 0.817, 0.8734], ["O", 0.4363, 0.6474, 0.2221], ["O", 0.1559, 0.7213, 0.6622], ["Zr", 0.853, 0.6507, 0.9455], ["O", 0.5435, 0.2818, 0.7161], ["O", 0.5335, 0.4581, 0.495], ["O", 0.6402, 0.5747, 0.2872], ["O", 0.8184, 0.2697, 0.028], ["Zr", 0.132, 0.6009, 0.0012], ["O", 0.0297, 0.7452, 0.9655], ["Al", 0.6769, 0.8612, 0.0471], ["Zr", 0.3703, 0.4432, 0.5922], ["Al", 0.6328, 0.5828, 0.4503], ["Al", 0.3699, 0.9727, 0.2873], ["O", 0.0023, 0.4072, 0.7161], ["O", 0.3506, 0.1975, 0.8896], ["Zr", 0.5449, 0.6483, 0.8901], ["O", 0.1046, 0.218, 0.81], ["O", 0.4359, 0.5571, 0.7537], ["Al", 0.7534, 0.4951, 0.2094], ["Al", 0.7053, 0.3733, 0.9606], ["O", 0.1498, 0.6681, 0.3717], ["O", 0.5763, 0.7245, 0.0692], ["O", 0.1816, 0.2115, 0.2855], ["O", 0.7112, 0.087, 0.7858], ["O", 0.7591, 0.4079, 0.5741], ["O", 0.3138, 0.8089, 0.3628], ["Zr", 0.8481, 0.9538, 0.2777], ["O", 0.3068, 0.4791, 0.2866], ["Al", 0.7507, 0.1355, 0.9455], ["O", 0.1273, 0.2042, 0.5491], ["Al", 0.1224, 0.8801, 0.6993], ["Zr", 0.1947, 0.3627, 0.1745], ["O", 0.5881, 0.8722, 0.6142], ["O", 0.6236, 0.1827, 0.5026], ["O", 0.4965, 0.0143, 0.8039], ["O", 0.8573, 0.4633, 0.3256], ["Zr", 0.3329, 0.4074, 0.9051], ["Al", 0.2092, 0.1136, 0.8736], ["O", 0.7461, 0.6611, 0.5383], ["O", 0.8677, 0.6461, 0.7685], ["O", 0.846, 0.6079, 0.1384], ["O", 0.8281, 0.8366, 0.0028], ["Al", 0.379, 0.9068, 0.8205], ["O", 0.4306, 0.1051, 0.2014], ["O", 0.2481, 0.6976, 0.1213], ["O", 0.3705, 0.2768, 0.4831], ["O", 0.7571, 0.936, 0.4495], ["O", 0.1923, 0.9661, 0.225], ["O", 0.4561, 0.8714, 0.1902], ["O", 0.2758, 0.0251, 0.43], ["O", 0.9618, 0.803, 0.3085], ["O", 0.1761, 0.409, 0.983], ["Al", 0.1076, 0.0983, 0.1615], ["O", 0.3266, 0.6287, 0.5533], ["O", 0.3906, 0.7908, 0.9317], ["Al", 0.0088, 0.0895, 0.53], ["Al", 0.5723, 0.7469, 0.249], ["Al", 0.2415, 0.184, 0.4373], ["O", 0.705, 0.8417, 0.2173], ["O", 0.5966, 0.2351, 0.9536], ["O", 0.3618, 0.3392, 0.0966], ["O", 0.2395, 0.5904, 0.8558], ["O", 0.007, 0.9312, 0.788], ["O", 0.4957, 0.9731, 0.4083], ["Al", 0.3995, 0.7567, 0.0886], ["Zr", 0.9771, 0.3104, 0.9222], ["Al", 0.1505, 0.6093, 0.5282], ["Zr", 0.4343, 0.8253, 0.5128], ["O", 0.6514, 0.4059, 0.1139], ["O", 0.9619, 0.014, 0.1443], ["O", 0.989, 0.0459, 0.3771], ["O", 0.3814, 0.8075, 0.6951], ["O", 0.6713, 0.0289, 0.0412], ["O", 0.2383, 0.9729, 0.7861], ["O", 0.6977, 0.0968, 0.2785], ["O", 0.7904, 0.3312, 0.8211], ["O", 0.0875, 0.5199, 0.1801], ["Al", 0.7329, 0.8236, 0.5655], ["Al", 0.1298, 0.3255, 0.6697], ["Al", 0.5238, 0.296, 0.4433], ["Zr", 0.7176, 0.2566, 0.6636], ["O", 0.2841, 0.3565, 0.7298], ["O", 0.1491, 0.0411, 0.0039], ["O", 0.1843, 0.4483, 0.5549], ["O", 0.0614, 0.2451, 0.088], ["O", 0.6899, 0.5383, 0.9143], ["O", 0.5396, 0.3133, 0.2886], ["Al", 0.6381, 0.9345, 0.7586], ["Al", 0.3016, 0.6643, 0.7237], ["O", 0.4499, 0.5294, 0.0002], ["O", 0.8906, 0.1293, 0.6258], ["Al", 0.4964, 0.1782, 0.8314], ["Zr", 0.9915, 0.9326, 0.978], ["Zr", 0.9713, 0.6028, 0.2984], ["Zr", 0.8862, 0.5295, 0.6336], ["O", 0.9661, 0.4989, 0.9562], ["O", 0.9908, 0.5948, 0.5014], ["O", 0.082, 0.9406, 0.5573], ["O", 0.8987, 0.088, 0.9023]]}, "run_times": ["r²SCAN and HSE06 on the channel's crystal in our DFT code (8 atoms): 44 s on 16 vCPUs (Intel Xeon).", "melt, quench and vibrations of the glass with PET-MAD, 6 runs (108 atoms): 985 to 3,198 s each on 4 vCPUs (AMD EPYC, Intel Xeon).", "r²SCAN relaxation of the glass in our DFT code, 6 runs (108 atoms): 69 to 282 s each on 16 vCPUs (AMD EPYC, Intel Xeon).", "levels of the glass in our DFT code, once with HSE06 and twice with dielectric-dependent PBE0, 6 runs (108 atoms): 236 to 320 s each on 16 vCPUs (AMD EPYC).", "melt and quench of the insulator on the channel with PET-MAD, 10 runs (239 atoms): 678 to 1,174 s each on 16 vCPUs (AMD EPYC, Intel Xeon).", "r²SCAN relaxation of the stack in our DFT code, 10 runs (239 atoms): 164 to 613 s each on 16 vCPUs (AMD EPYC, Intel Xeon)."]}